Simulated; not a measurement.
{"material": "amorphous La₅₀Hf₂₈Nb₂₂ oxide", "family": "optical oxide films and glasses", "design": {"base": "La", "second": "Nb", "second_percent": 22, "third": "Hf", "third_percent": 28, "fourth": null, "fourth_percent": 0}, "nominal_atomic_percent": {"Hf": 9.79, "La": 17.48, "Nb": 7.69, "O": 65.03}, "method": "One cell of this glass, which learned potentials quenched from the melt and DFT then relaxed. One cell's values scatter about the glass's. Springs kept the hot anions from pairing. So fast a quench leaves more disorder than a real glass has, and the composition may really crystallise or unmix. VASP then calculated the cells in r²SCAN+rVV10 at one k-point, without spin. A learned potential proposes how the ions follow a strain or a field, and directions in which it slides are pinned. That can leave one cell's modulus a fifth too high. The moduli are Voigt's averages, an upper bound. Neighbours are counted within 1.32 times the cation's usual distance to its three nearest anions, and their means are over the cations. The mean bond length averages each kind of bond's median. The formation energy is from the elements' crystals and molecules, with no correction. The electrons' responses are plain r²SCAN's. The spectrum is of independent electrons on a finer mesh, with the empty bands raised by HSE06's shift. Tauc's line is fitted where α is 30,000 to 200,000 per cm, and no gap is given where it ends well below the cells' lowest transitions. The index is at 633 nm, from ε∞ in a finite field, with that spectrum's dispersion.", "check_against_measurements": {"summary": "Against measurements on dense films and bulk glasses of oxides and oxynitrides, this method's mean error, and its root-mean-square error in a change, were: density 1% low and 5% (45 cases); Young's modulus 18% low and 21% (29 cases); index 1% high and 3% (34 cases); dielectric constant κ 3% low and 37% (76 cases); Tauc gap 13% low and 23% (31 cases, and 1 with no value). Over amorphous materials of all sorts, they were 1% high and 2% for 50 bond lengths, and 1% high and 13% for 53 coordination numbers. No formation energy or thermal conductivity was compared.", "properties": {"density": {"bar": "met", "least_change_taken_as_resolved": "12%"}, "Young's modulus": {"bar": "missed, with an error in a change of 21% (23% among films), against a bar of 11% and 64% for predicting no change", "least_change_taken_as_resolved": "26%"}, "refractive index": {"bar": "missed, with an error in a change of 4.1% among films, against a bar of 3.5% and 19% for predicting no change", "least_change_taken_as_resolved": "7%"}, "dielectric constant κ": {"bar": "missed, with an error in a change of 37% (45% among films), against a bar of 15% and 90% for predicting no change", "least_change_taken_as_resolved": "57%"}, "Tauc gap": {"bar": "missed, with an error in a change of 23%, against a bar of 9% and 39% for predicting no change", "least_change_taken_as_resolved": "26%"}, "mean bond length": {"bar": "missed, with an error in a change of 2.7% among films, against a bar of 2% and 22% for predicting no change", "least_change_taken_as_resolved": "4%"}, "mean coordination number": {"bar": "missed, with an error in a change of 13% (15% among films), against a bar of 10% and 69% for predicting no change", "least_change_taken_as_resolved": "17%"}}}, "known_limit": "In the comparison with measurements, five of nine films with much La or Zr had a calculated κ of 1.6 to 1.8 times the measured one, though two of LaLuO₃ had a third too little. So a rise in κ that comes from adding either may not be real.", "atoms_in_the_cell": {"Hf": 10, "La": 18, "Nb": 8, "O": 67}, "density_g_per_cm3": 6.678, "youngs_modulus_gpa": 88.495, "mean_coordination": 6.306, "mean_bond_length_angstrom": 2.282, "formation_energy_ev_per_atom": -3.585, "static_dielectric_constant": 20.286, "refractive_index": 2.077, "tauc_gap_ev": 4.918, "bulk_modulus_gpa": 80.934, "shear_modulus_gpa": 33.578, "electronic_dielectric_constant": 4.171, "hse06_gap_between_levels_at_gamma_ev": 4.938, "failures": [], "structure_from_the_learned_potential": {"cubic_cell_side_angstrom": 11.523, "positions_angstrom": {"Hf": [[6.515, 6.78, 8.989], [1.673, 0.563, 2.729], [4.064, 2.111, 4.109], [11.133, 8.98, 7.867], [10.751, 9.632, 4.159], [1.64, 3.046, 5.862], [5.305, 1.798, 7.028], [5.644, 9.812, 7.99], [8.402, 5.732, 2.393], [6.621, 4.687, 11.361]], "La": [[8.218, 3.793, 7.817], [3.833, 4.114, 8.635], [4.748, 10.14, 3.981], [11.273, 5.888, 6.366], [4.142, 6.469, 1.976], [7.641, 9.361, 1.627], [6.286, 4.836, 4.986], [2.624, 0.365, 9.652], [9.802, 6.178, 10.788], [8.003, 7.801, 5.86], [6.913, 1.921, 2.493], [7.719, 0.034, 5.484], [0.854, 3.936, 1.933], [2.094, 10.807, 6.371], [6.983, 1.129, 10.087], [11.36, 9.627, 0.218], [2.806, 7.577, 9.437], [10.657, 0.934, 8.046]], "Nb": [[11.513, 7.077, 2.444], [0.584, 4.028, 9.518], [3.878, 2.561, 0.762], [9.669, 3.121, 4.634], [10.027, 0.774, 2.207], [3.202, 6.91, 5.727], [3.671, 9.692, 0.597], [8.481, 9.347, 9.609]], "O": [[5.206, 5.551, 10.113], [3.685, 2.423, 10.461], [9.603, 10.428, 2.472], [10.746, 2.502, 2.849], [7.747, 5.184, 9.711], [5.078, 8.995, 1.878], [2.998, 8.744, 5.341], [2.961, 0.194, 4.312], [11.469, 3.769, 5.016], [9.062, 7.498, 1.656], [0.714, 2.166, 9.459], [3.799, 3.192, 5.84], [7.353, 8.478, 8.049], [2.105, 5.155, 9.828], [8.938, 10.181, 11.245], [10.485, 5.402, 2.545], [0.116, 11.503, 3.799], [2.114, 9.758, 10.879], [9.393, 10.337, 8.182], [0.307, 8.997, 2.466], [1.139, 7.691, 7.725], [11.516, 9.825, 6.025], [9.473, 2.04, 6.189], [6.777, 2.895, 6.128], [6.817, 10.347, 9.71], [4.474, 11.067, 11.189], [8.646, 1.186, 1.043], [0.01, 7.268, 0.528], [10.381, 8.467, 9.771], [8.801, 1.905, 9.13], [10.793, 7.542, 4.28], [0.944, 1.366, 6.466], [7.429, 6.614, 3.925], [5.994, 2.828, 0.355], [8.48, 4.694, 0.627], [6.055, 9.592, 5.981], [9.153, 4.679, 5.712], [4.494, 6.493, 4.447], [3.424, 4.274, 1.229], [2.115, 1.9, 1.129], [3.779, 6.331, 7.407], [3.502, 1.597, 7.866], [9.905, 7.552, 7.125], [6.362, 0.257, 7.669], [5.295, 3.488, 3.393], [1.859, 5.755, 5.311], [3.516, 7.778, 0.201], [10.59, 4.824, 8.697], [11.447, 4.311, 11.254], [5.986, 2.837, 8.694], [5.01, 8.155, 9.072], [0.705, 10.699, 8.525], [6.342, 5.827, 1.449], [1.435, 4.075, 7.542], [8.916, 9.712, 4.949], [4.474, 1.323, 2.178], [1.629, 6.221, 2.547], [5.347, 0.882, 5.101], [2.697, 10.459, 2.012], [6.785, 5.898, 7.203], [8.823, 1.329, 3.822], [7.805, 7.692, 10.434], [3.7, 10.3, 8.069], [8.181, 3.866, 3.459], [0.071, 0.342, 1.198], [2.079, 2.518, 3.728], [6.78, 10.972, 3.186]]}}, "structure_relaxed_by_dft": {"cubic_cell_side_angstrom": 11.49, "positions_angstrom": {"Hf": [[6.487, 6.749, 8.968], [1.672, 0.563, 2.72], [4.053, 2.101, 4.11], [11.095, 8.962, 7.84], [10.718, 9.604, 4.142], [1.652, 3.084, 5.829], [5.307, 1.794, 7.02], [5.617, 9.783, 7.983], [8.38, 5.706, 2.381], [6.614, 4.661, 11.327]], "La": [[8.204, 3.786, 7.79], [3.824, 4.104, 8.613], [4.721, 10.103, 3.958], [11.225, 5.87, 6.344], [4.136, 6.44, 1.969], [7.608, 9.314, 1.632], [6.257, 4.82, 4.964], [2.589, 0.381, 9.648], [9.777, 6.154, 10.757], [7.955, 7.794, 5.842], [6.883, 1.897, 2.496], [7.692, 0.029, 5.491], [0.855, 3.928, 1.924], [2.084, 10.78, 6.363], [7.014, 1.113, 10.085], [11.304, 9.597, 0.235], [2.792, 7.566, 9.422], [10.647, 0.939, 8.003]], "Nb": [[11.489, 7.053, 2.44], [0.584, 4.032, 9.49], [3.875, 2.559, 0.77], [9.64, 3.107, 4.605], [9.995, 0.764, 2.18], [3.167, 6.891, 5.717], [3.655, 9.668, 0.603], [8.453, 9.308, 9.579]], "O": [[5.186, 5.532, 10.104], [3.677, 2.433, 10.438], [9.593, 10.377, 2.426], [10.71, 2.498, 2.826], [7.732, 5.175, 9.675], [5.068, 8.952, 1.879], [2.955, 8.725, 5.315], [2.951, 0.202, 4.315], [11.435, 3.758, 4.981], [9.072, 7.468, 1.645], [0.715, 2.162, 9.442], [3.824, 3.188, 5.847], [7.324, 8.448, 8.039], [2.099, 5.167, 9.802], [8.898, 10.176, 11.201], [10.46, 5.379, 2.565], [0.093, 11.483, 3.763], [2.092, 9.732, 10.871], [9.348, 10.316, 8.135], [0.334, 8.969, 2.474], [1.145, 7.684, 7.666], [11.454, 9.845, 6.014], [9.471, 2.028, 6.163], [6.786, 2.864, 6.081], [6.774, 10.304, 9.702], [4.458, 11.048, 11.165], [8.601, 1.178, 1.021], [0.027, 7.24, 0.521], [10.342, 8.439, 9.74], [8.798, 1.9, 9.093], [10.777, 7.522, 4.286], [0.974, 1.396, 6.441], [7.415, 6.601, 3.908], [5.985, 2.799, 0.353], [8.474, 4.667, 0.617], [6.021, 9.547, 5.97], [9.124, 4.673, 5.681], [4.466, 6.497, 4.436], [3.397, 4.272, 1.217], [2.113, 1.879, 1.112], [3.783, 6.314, 7.383], [3.507, 1.59, 7.862], [9.865, 7.544, 7.106], [6.357, 0.244, 7.658], [5.254, 3.491, 3.358], [1.865, 5.672, 5.299], [3.494, 7.752, 0.21], [10.556, 4.838, 8.67], [11.425, 4.315, 11.235], [5.989, 2.848, 8.663], [4.99, 8.133, 9.066], [0.686, 10.667, 8.534], [6.342, 5.806, 1.445], [1.425, 4.071, 7.534], [8.867, 9.681, 4.888], [4.452, 1.296, 2.195], [1.644, 6.205, 2.545], [5.351, 0.869, 5.085], [2.699, 10.426, 2.032], [6.747, 5.869, 7.177], [8.805, 1.307, 3.805], [7.765, 7.665, 10.421], [3.673, 10.269, 8.061], [8.152, 3.846, 3.438], [0.072, 0.351, 1.165], [2.082, 2.521, 3.714], [6.764, 10.931, 3.154]]}}, "run_times": ["melt and quench on the learned potential PET-MAD-S 1.6 (with VASP's single points, to correct its pressure), 6 runs (97 to 103 atoms): 5,830 to 15,324 s each on 4 vCPUs (AMD EPYC).", "r²SCAN+rVV10 relaxation in VASP, 6 runs (97 to 103 atoms): 399 to 1,949 s each on 16 vCPUs (AMD EPYC, Intel Xeon).", "r²SCAN response to a field in VASP, 4 runs (103 atoms): 2,314 to 6,609 s each on 16 vCPUs (AMD EPYC, Intel Xeon).", "r²SCAN response to a field in VASP (again, by damped steps, as the Born charges had missed their sum rule) (103 atoms): 7,105 s on 16 vCPUs (AMD EPYC).", "r²SCAN+rVV10 force constants in VASP, 4 runs (103 atoms): 791 to 1,951 s each on 16 vCPUs (AMD EPYC, Intel Xeon).", "r²SCAN+rVV10 elastic constants in VASP, 6 runs (97 to 103 atoms): 1,760 to 3,124 s each on 16 vCPUs (AMD EPYC).", "HSE06 levels in VASP, 4 runs (103 atoms): 394 to 792 s each on 16 vCPUs (AMD EPYC, Intel Xeon).", "r²SCAN optical spectrum in VASP, 4 runs (103 atoms): 900 to 2,115 s each on 16 vCPUs (AMD EPYC, Intel Xeon)."]}